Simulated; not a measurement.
{"series": "N2H4*, on the clean faces of conductors", "what_changes": "the face", "about": "These values are gathered from the members' own records, and the series may have further members that aren't given here. A pair of members is compared in the methods that have both. The methods disagree on it if two put it in opposite orders, each by more than any stated margin, and it's otherwise too close to tell if one is within that margin. Signs are counted likewise. A percentage is null where the mean size is within the margin. Agreement between methods doesn't show that they're right.", "quantities": [{"quantity": "the energy of N2H4(g) → N2H4*, in eV", "methods_and_checks": ["Plane-wave PAW DFT. rev-vdW-DF2 made the structures and vibrations, from starts that learned potentials proposed, and r²SCAN+rVV10, optB88-vdW and RPBE are single points on those structures. optB88-vdW is close kin to rev-vdW-DF2, so their agreement shows little, and RPBE has no dispersion, so it binds large fragments too weakly. A star marks what is adsorbed. Each fragment is alone in its cell on a clean face, where a film that grows is crowded and rough. Energies are electronic, with no zero-point energy unless they say so. Against 9 binding energies of H, O and small molecules on Ru, Rh and Ir, derived from measurements, the mean absolute error was 0.33 eV (29% of the mean size) in rev-vdW-DF2, 0.49 (43%) in r²SCAN+rVV10, 0.33 (29%) in optB88-vdW and 0.29 (25%) in RPBE. In rev-vdW-DF2, all of them were too strong. RPBE's error is mostly that of NH₃ and two alkanes, which it binds too weakly or not at all. In rev-vdW-DF2, 7 differences between them of over 0.2 eV (0.61 on average) were 25% off, and 100% had the right sign. So rev-vdW-DF2 missed our pass mark (0.2 eV and 25%, with differences under 50% off and 85% right in sign). Trends between faces are barely tested. No measured case had a halogen, a precursor or a large ligand, or was on Mo or a compound."], "members": [{"member": "Cu(111)", "rev-vdW-DF2": -0.8, "r²SCAN+rVV10": -0.99, "optB88-vdW": -0.83, "RPBE": -0.2}, {"member": "HfN(100)", "rev-vdW-DF2": -1.44, "r²SCAN+rVV10": -1.6, "optB88-vdW": -1.5, "RPBE": -0.61}, {"member": "Ir(100)", "rev-vdW-DF2": -1.96, "r²SCAN+rVV10": -2.23, "optB88-vdW": -1.9, "RPBE": -1.03}, {"member": "Ir(111)", "rev-vdW-DF2": -1.73, "r²SCAN+rVV10": -1.99, "optB88-vdW": -1.65, "RPBE": -0.74}, {"member": "Ir(211)", "rev-vdW-DF2": -2.08, "r²SCAN+rVV10": -2.34, "optB88-vdW": -2.02, "RPBE": -1.23}, {"member": "Mo(110)", "rev-vdW-DF2": -1.73, "r²SCAN+rVV10": -1.88, "optB88-vdW": -1.71, "RPBE": -0.91}, {"member": "Mo(111)", "rev-vdW-DF2": -1.47, "r²SCAN+rVV10": -1.61, "optB88-vdW": -1.46, "RPBE": -0.7}, {"member": "Mo(321)", "rev-vdW-DF2": -1.87, "r²SCAN+rVV10": -2.05, "optB88-vdW": -1.85, "RPBE": -1.14}, {"member": "Ni(111)", "rev-vdW-DF2": -1.29, "r²SCAN+rVV10": -1.46, "optB88-vdW": -1.28, "RPBE": -0.39}, {"member": "Pt(111)", "rev-vdW-DF2": -1.53, "r²SCAN+rVV10": -1.74, "optB88-vdW": -1.52, "RPBE": -0.76}, {"member": "Rh(100)", "rev-vdW-DF2": -1.68, "r²SCAN+rVV10": -1.89, "optB88-vdW": -1.65, "RPBE": -0.76}, {"member": "Rh(111)", "rev-vdW-DF2": -1.56, "r²SCAN+rVV10": -1.76, "optB88-vdW": -1.52, "RPBE": -0.6}, {"member": "Rh(211)", "rev-vdW-DF2": -1.78, "r²SCAN+rVV10": -1.97, "optB88-vdW": -1.76, "RPBE": -0.93}, {"member": "Ru(0001)", "rev-vdW-DF2": -1.74, "r²SCAN+rVV10": -1.91, "optB88-vdW": -1.68, "RPBE": -0.78}, {"member": "Ru(10-11)", "rev-vdW-DF2": -1.83, "r²SCAN+rVV10": -2.01, "optB88-vdW": -1.8, "RPBE": -0.96}, {"member": "Ru(10-15)", "rev-vdW-DF2": -2.04, "r²SCAN+rVV10": -2.25, "optB88-vdW": -2.0, "RPBE": -1.19}, {"member": "TiN(100)", "rev-vdW-DF2": -1.09, "r²SCAN+rVV10": -1.19, "optB88-vdW": -1.13, "RPBE": -0.27}, {"member": "W(110)", "rev-vdW-DF2": -1.85, "r²SCAN+rVV10": -2.04, "optB88-vdW": -1.8, "RPBE": -1.03}, {"member": "β-Mo₂N(001)", "rev-vdW-DF2": -1.81, "r²SCAN+rVV10": -1.91, "optB88-vdW": -1.79, "RPBE": -0.84}, {"member": "ε-TaN(10-11)", "rev-vdW-DF2": -2.03, "r²SCAN+rVV10": -2.23, "optB88-vdW": -2.05, "RPBE": -1.17}], "agreement": {"margin": 0.05, "all methods but RPBE": {"on_each_member's_sign": {"agree": 20, "disagree": 0}, "on_each_pair's_order": {"agree": 157, "disagree": 2, "too_close_to_tell": 31}}, "all methods": {"on_each_member's_sign": {"agree": 20, "disagree": 0}, "on_each_pair's_order": {"agree": 148, "disagree": 5, "too_close_to_tell": 37}}, "r²SCAN+rVV10 against rev-vdW-DF2": {"on_each_member's_sign": {"agree": 20, "disagree": 0}, "on_each_pair's_order": {"agree": 161, "disagree": 1, "too_close_to_tell": 28}, "mean_difference": -0.187, "mean_absolute_difference_as_percent_of_the_mean_size": 11.2, "mean_absolute_difference_in_changes_between_members_as_percent_of_their_mean_size": 14.3}, "optB88-vdW against rev-vdW-DF2": {"on_each_member's_sign": {"agree": 20, "disagree": 0}, "on_each_pair's_order": {"agree": 165, "disagree": 0, "too_close_to_tell": 25}, "mean_difference": 0.0205, "mean_absolute_difference_as_percent_of_the_mean_size": 2.1, "mean_absolute_difference_in_changes_between_members_as_percent_of_their_mean_size": 11.3}, "RPBE against rev-vdW-DF2": {"on_each_member's_sign": {"agree": 20, "disagree": 0}, "on_each_pair's_order": {"agree": 157, "disagree": 3, "too_close_to_tell": 30}, "mean_difference": 0.854, "mean_absolute_difference_as_percent_of_the_mean_size": 51.2, "mean_absolute_difference_in_changes_between_members_as_percent_of_their_mean_size": 28.9}}}]}